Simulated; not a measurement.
{"formula": "ZrRhSn", "space_group": "P-62m", "property": "electric field gradients and quadrupole couplings", "method": {"name": "r²SCAN", "program": "dft", "known_error": "In our tests on 74 crystals, 83 quadrupole couplings of various elements lay typically 10% from the measured ones, and within 25% four times in five, though small ones can be far off."}, "notes": ["The gradients are for atoms at rest. Vzz is the tensor's principal value of largest size. A coupling is the size of eQVzz/h, for the isotope's tabulated quadrupole moment Q (Stone, IAEA, INDC(NDS)-0833, 2021). A site's number counts its element's sites in the structure's order.", "Spin–orbit coupling is left out, which can move the gradients at and beside Sn. In our tests it moved some heavy elements' by next to nothing, and Bi's in Bi₂Se₃ by over half.", "The remaining notes are on the crystal's structure and ground state.", "A real form can lie above another if it is made at high pressure or temperature. DFT can also misrank two forms, as r²SCAN puts rutile above anatase, and hcp Co above bcc."], "caution": "Some of these results are doubtful; see the notes after them.", "values": {"sites": {"Zr": {"Vzz_1e21_V_per_m2": -2.95, "asymmetry": 0.86, "Vzz_axis": "at right angles to c", "isotope": "91Zr", "quadrupole_coupling_size_MHz": 12.6, "highest_NQR_line_MHz": 3.4}, "Rh1": {"Vzz_1e21_V_per_m2": 5.07, "asymmetry": 0.0}, "Rh2": {"Vzz_1e21_V_per_m2": 9.77, "asymmetry": 0.0}, "Sn": {"Vzz_1e21_V_per_m2": -4.87, "asymmetry": 0.36}}}, "structure": {"cell": {"a": 7.336, "c": 3.672}, "sites": [["Zr", "3f", 0.3976, 0, 0], ["Rh", "1a", 0, 0, 0], ["Rh", "2d", "1/3", "2/3", 0.5], ["Sn", "3g", 0.733, 0, 0.5]], "relaxed_in": "r²SCAN", "starting_structure": "a calculated one from the Materials Project"}, "ground_state": {"method": "r²SCAN", "program": "dft", "energy_above_hull_meV_per_atom": 13, "magnetic_order": "none"}, "notes_on_the_results": {"notes": ["At Rh1, Rh2 and Sn, a coarser mesh of k-points may change the gradient by up to a quarter, or by 0.04 × 10²¹ V/m² where it is small.", "Where the asymmetry is near 1, Vzz's sign and axis say little.", "The remaining notes are on the crystal's structure and ground state.", "The crystal lies 13 meV per atom above another structure of this formula, one from the Materials Project in space group P-62c."]}, "run_times": {"this_property": ["r²SCAN single point with electric field gradients (9 atoms, 2,662 k-points): 23 s on 16 vCPUs (AMD EPYC).", "r²SCAN single point with electric field gradients (9 atoms, 1,377 k-points): 28 s on 4 vCPUs (AMD EPYC).", "Together these used 8.0 vCPU-minutes."]}}